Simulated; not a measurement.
{"formula": "W2NiB2", "space_group": "Immm", "property": "Bader charges", "method": {"name": "r²SCAN, with Bader's analysis of the density", "program": "our DFT code", "known_error": "In our tests on over 100 crystals, our DFT code's and VASP's mean charges of an element differed by 0.01 e in the median, and by about 0.3 e at most, in perchlorates, where our DFT code's match a calculation with all the electrons."}, "notes": ["A Bader charge is not an oxidation state: in a salt it's usually smaller, and in an alloy it also counts how the atoms share the space.", "Our own script averages the atoms' charges, and gives any maximum of the density on a bond between two like atoms of a non-metal or metalloid to those atoms.", "Electrons between the atoms, as in an electride, count as an atom's unless the density has a maximum there.", "The values leave out spin–orbit coupling."], "structure": {"cell": {"a": 3.188, "b": 4.545, "c": 7.062}, "sites": [["W", "4i", 0, 0, 0.2995], ["Ni", "2b", 0, 0.5, 0.5], ["B", "4g", 0, 0.2962, 0]], "relaxed_in": "r²SCAN", "starting_structure": "a calculated one from the Materials Project"}, "values": {"mean_charges_e": {"W": 0.91, "Ni": -0.28, "B": -0.77}, "mean_basin_volumes_Å3": {"W": 12.7, "Ni": 9.8, "B": 8.0}}, "ground_state": {"method": "r²SCAN", "program": "our DFT code", "energy_above_hull_meV_per_atom": 0, "magnetic_order": "none"}, "notes_on_the_results": {"notes": ["The remaining notes are on the crystal's structure and ground state.", "Spin–orbit coupling takes the ground state's density of states at the Fermi level from 0.29 to 0.21 per eV per atom."]}, "run_times": {"this_property": ["Our DFT code, r²SCAN single point with Bader charges (5 atoms, 1,728 k-points): 16 s on 4 vCPUs (AMD EPYC)."]}}